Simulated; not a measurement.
{"formula": "WRh3", "space_group": "P6_3/mmc", "property": "Bader charges", "method": {"name": "r²SCAN, with Bader's analysis of the density", "program": "our DFT code", "known_error": "In our tests on over 100 crystals, our DFT code's and VASP's mean charges of an element differed by 0.01 e in the median, and by about 0.3 e at most, in perchlorates, where our DFT code's match a calculation with all the electrons."}, "notes": ["A Bader charge is not an oxidation state: in a salt it's usually smaller, and in an alloy it also counts how the atoms share the space.", "Our own script averages the atoms' charges, and gives any maximum of the density on a bond between two like atoms of a non-metal or metalloid to those atoms.", "Electrons between the atoms, as in an electride, count as an atom's unless the density has a maximum there.", "The values leave out spin–orbit coupling."], "caution": "The crystal's structure or ground state is in some doubt; see the notes after the results.", "structure": {"cell": {"a": 5.467, "c": 4.34}, "sites": [["W", "2c", "1/3", "2/3", 0.25], ["Rh", "6h", 0.833, 0.666, 0.25]], "relaxed_in": "r²SCAN", "starting_structure": "a measured one from the Crystallography Open Database"}, "values": {"mean_charges_e": {"W": 1.12, "Rh": -0.37}, "mean_basin_volumes_Å3": {"W": 13.1, "Rh": 14.4}}, "ground_state": {"method": "r²SCAN", "program": "our DFT code", "energy_above_hull_meV_per_atom": 0, "magnetic_order": "none"}, "notes_on_the_results": {"notes": ["The remaining notes are on the crystal's structure and ground state.", "Learned potentials relaxed some other structures of this formula and put them higher, and DFT didn't calculate them, so one may still be lower."]}, "run_times": {"this_property": ["Our DFT code, r²SCAN single point with Bader charges (8 atoms, 972 k-points): 18 s on 4 vCPUs (AMD EPYC)."]}}